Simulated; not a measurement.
{"formula": "C14H12Cl2OS", "space_group": "P1", "property": "band gap", "method": {"name": "HSE06, without phonons or spin–orbit coupling, but for the values that name the coupling", "program": "dft", "known_error": "In our tests on crystals of molecules or rare-gas atoms, HSE06's gap was 2 to 4.6 eV narrower than our G₀W₀'s and 3.8 narrower than one measured band gap, though 0.3 above one edge of absorption."}, "notes": ["Coordinates of k are in the reciprocal axes of the conventional cell."], "structure": {"cell": {"a": 8.915, "b": 9.585, "c": 9.831, "alpha": 83.82, "beta": 62.31, "gamma": 62.04}, "sites": [["C", "1a", 0, 0, 0], ["C", "1a", 0.001, 0.0186, 0.8576], ["C", "1a", 0.0392, 0.3, 0.308], ["C", "1a", 0.0527, 0.3776, 0.7175], ["C", "1a", 0.0556, 0.393, 0.8553], ["C", "1a", 0.1179, 0.4024, 0.2766], ["C", "1a", 0.16, 0.1362, 0.2647], ["C", "1a", 0.2128, 0.2594, 0.5959], ["C", "1a", 0.2208, 0.2932, 0.8694], ["C", "1a", 0.3171, 0.343, 0.2016], ["C", "1a", 0.3524, 0.6274, 0.6222], ["C", "1a", 0.359, 0.0755, 0.1903], ["C", "1a", 0.3764, 0.1591, 0.611], ["C", "1a", 0.3753, 0.6394, 0.7498], ["C", "1a", 0.3829, 0.1762, 0.7471], ["C", "1a", 0.3972, 0.4563, 0.1764], ["C", "1a", 0.4229, 0.4781, 0.3142], ["C", "1a", 0.437, 0.1788, 0.1588], ["C", "1a", 0.4678, 0.6566, 0.4799], ["C", "1a", 0.5131, 0.6796, 0.7335], ["C", "1a", 0.5636, 0.0699, 0.7597], ["C", "1a", 0.6076, 0.6937, 0.464], ["C", "1a", 0.6331, 0.7036, 0.591], ["C", "1a", 0.7272, 0.1043, 0.6528], ["C", "1a", 0.8807, 0.8092, 0.0384], ["C", "1a", 0.881, 0.8291, 0.8963], ["C", "1a", 0.9398, 0.9342, 0.8078], ["C", "1a", 0.9399, 0.8953, 0.0882], ["H", "1a", 0.0476, 0.0645, 0.0403], ["H", "1a", 0.0522, 0.0966, 0.7855], ["H", "1a", 0.0243, 0.5301, 0.3112], ["H", "1a", 0.1, 0.0553, 0.2884], ["H", "1a", 0.2093, 0.2438, 0.4902], ["H", "1a", 0.2235, 0.3054, 0.9766], ["H", "1a", 0.2442, 0.5965, 0.6359], ["H", "1a", 0.2873, 0.6165, 0.861], ["H", "1a", 0.2995, 0.4908, 0.4246], ["H", "1a", 0.2963, 0.5734, 0.1656], ["H", "1a", 0.4537, 0.9479, 0.156], ["H", "1a", 0.5003, 0.0667, 0.5158], ["H", "1a", 0.535, 0.4164, 0.0708], ["H", "1a", 0.5374, 0.0819, 0.8788], ["H", "1a", 0.5919, 0.1321, 0.1004], ["H", "1a", 0.6126, 0.9451, 0.7251], ["H", "1a", 0.6969, 0.7143, 0.352], ["H", "1a", 0.7392, 0.1171, 0.5369], ["H", "1a", 0.7446, 0.7293, 0.579], ["H", "1a", 0.8343, 0.728, 0.1081], ["H", "1a", 0.8399, 0.7606, 0.8532], ["H", "1a", 0.8842, 0.3485, 0.3664], ["H", "1a", 0.925, 0.4555, 0.7056], ["H", "1a", 0.9286, 0.4806, 0.9528], ["O", "1a", 0.6118, 0.6485, 0.1759], ["O", "1a", 0.9712, 0.7941, 0.5705], ["S", "1a", 0.4313, 0.666, 0.314], ["S", "1a", 0.9685, 0.9406, 0.6146], ["Cl", "1a", 0.5375, 0.6961, 0.8954], ["Cl", "1a", 0.6335, 0.3114, 0.3084], ["Cl", "1a", 0.7033, 0.2817, 0.7212], ["Cl", "1a", 0.9422, 0.8675, 0.2654]], "relaxed_in": "r²SCAN+rVV10", "starting_structure": "a measured one from the Crystallography Open Database"}, "values": {"band_gap_eV": 4.52, "gap_type": "indirect", "valence_top_at": "zone-boundary point k = (0, 0.5, −0.5)", "conduction_bottom_at": "zone-boundary point k = (0.5, 0.5, 0.5)", "least_direct_gap_eV": 4.55, "least_direct_gap_at": "zone-boundary point k = (0, 0.5, −0.5)", "band_gap_with_spin_orbit_eV": 4.52}, "ground_state": {"method": "r²SCAN+rVV10", "program": "dft", "energy_above_hull_meV_per_atom": 207, "band_gap_eV": 3.65, "magnetic_order": "none"}, "notes_on_the_results": {"notes": ["Spin–orbit coupling doesn't change the gap in r²SCAN on this structure, and so is taken not to change HSE06's."]}, "run_times": {"this_property": ["HSE06 single point with band energies (60 atoms, 12 k-points, bands at 6 k-points): 45 s on 32 vCPUs (Intel Xeon).", "r²SCAN single point, 2 runs (60 atoms): 18 s (3×3×3 k-mesh) and 30 s (80 k-points) on 16 vCPUs.", "r²SCAN single point with band energies, 2 runs (60 atoms, 3×3×3 k-mesh): 31 s (bands at 59 k-points) and 56 s (bands at 106 k-points) on 16 vCPUs (AMD EPYC).", "r²SCAN+SOC single point with band energies (60 atoms, 3×3×3 k-mesh, with a search for the band edges over many further k-points): 2.8 min on 16 vCPUs (AMD EPYC).", "Together these used 1.7 vCPU-hours.", "Of these, the runs added for a study of the band edges with spin–orbit coupling (methods run: r²SCAN, r²SCAN+SOC) used 81 vCPU-minutes.", "A calculation may also rest on runs that weren't added for it."]}}